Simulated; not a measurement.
{"formula": "CsNdO2", "space_group": "P6_3/mmc", "property": "relaxed structure and formation energy", "method": {"name": "r²SCAN", "program": "our DFT code", "known_error": "On compounds of trivalent lanthanides with 4f in the core in our tests, it missed measured volumes by 1.5% and five formation enthalpies by 0.1 eV per atom on average. Its competing phases and elements may have used one too. Put on one zero, their energies agreed within 0.13 meV per atom in nine of ten, but about one magnetic run in fifty ended in another state."}, "notes": ["The hull is built from a list of measured and predicted phases of these elements, in the same method. Most of those were relaxed by a learned potential and then loosely by DFT, which in a few left the potential's cell as it was.", "The formation energy is relative to bcc Cs, double hcp Nd and O₂ molecules.", "Nd is calculated as trivalent, with its 4f electrons held in the core, so their moment and levels are left out. Its PAW file is pslibrary's, regenerated with an added f projector that was set by agreement with VASP.", "Holding 4f in the core leaves false steps in formation energy from one lanthanide to the next. In our tests against measurement, and relative to La₂O₃, the sesquioxides in plain r²SCAN are bound too weakly by 0.4 eV for each Pr, 0.25 for Nd and 0.1 for Sm, and too strongly by up to 0.1 for Tb to Er and 0.2 for Tm. Gd's and Lu's, with 4f in the valence, are 0.15 and 0.2 too weak on that scale. The steps are smaller in alloys. The energy above the hull mostly cancels these steps. A frozen 4f shell overstates the lanthanides' contraction. In our r²SCAN tests against measured cells, insulators' volumes were typically 2% too large with Pr or Nd and 1 to 2% too small with Dy to Tm, against 0.5% too large with Y, La or Lu.", "The gap in r²SCAN is usually too narrow, but the 4f levels that are left out, above all Pr's and Tb's, can really lie inside a wide gap, and make the real one narrower still."], "values": {"formation_energy_eV_per_atom": -2.752, "energy_above_hull_meV_per_atom": 0, "band_gap_eV": 3.36, "gap_is_direct": false, "least_direct_gap_eV": 3.4, "density_g_per_cm3": 6.34, "volume_Å3_per_atom": 20.26, "magnetic_order_without_4f_moments": "none", "dimensions_of_bonding": 3, "is_polar": false, "nearest_neighbours_Å": {"Nd–O": 2.43, "Cs–O": 3.11}, "neighbours": {"Cs": "6 O at 3.11 Å [distorted CsO₆ trigonal prism]", "Nd": "6 O at 2.43 Å [NdO₆ octahedron, angles 82 to 98°]", "O": "3 Nd at 2.43 Å and 3 Cs at 3.11 Å"}, "shortest_distances_of_other_pairs_Å": {"Cs–Cs": 3.68, "Nd–Nd": 3.68}, "lowest_mixture_of_other_formulas": [{"formula": "Nd2O3", "space_group": "Ia-3", "share_of_atoms": 0.5, "formation_energy_eV_per_atom": -3.616, "structure_is_from": "the Materials Project"}, {"formula": "Cs5NdO4", "space_group": "P2_1/c", "share_of_atoms": 0.5, "formation_energy_eV_per_atom": -1.755, "structure_is_by_analogy": true}], "energy_above_that_mixture_meV_per_atom": -66}, "measured": ["Measured at an unlisted temperature: a = 3.672 Å and c = 13.720 Å (Brunn and Hoppe, Zeitschrift für anorganische und allgemeine Chemie 417, 213, 1975; COD 1534333). The relaxed volume is 1.2% larger. In the measured cell, the relaxed fractional coordinates put every atom within 0.22 Å of its measured place. One Nd atom's 6 nearest O in the measured crystal lie at a mean of 2.33 Å, and in the relaxed one the same atoms lie at a mean of 2.43 Å. One Cs atom's 6 nearest O in the measured crystal lie at a mean of 3.25 Å, and in the relaxed one the same atoms lie at a mean of 3.11 Å. Either the calculation or the measurement may be at fault, since published coordinates are often much less sure than the cell.", "Measured on CsNdO2 (β-RbScO2 type, P-6m2): density 6.28 g/cm³ (powder).", "Measured: volume 20.03 Å³/atom (diffraction)."], "structure": {"cell": {"a": 3.684, "c": 13.791}, "sites": [["Cs", "2c", "1/3", "2/3", 0.25], ["Nd", "2a", 0, 0, 0], ["O", "4f", "1/3", "2/3", 0.5855]], "relaxed_in": "r²SCAN", "before_relaxation": {"source": "a measured one from the Crystallography Open Database", "space_group": "P6_3/mmc", "cell": {"a": 3.672, "c": 13.72}, "sites": [["Cs", "2c", "1/3", "2/3", 0.25], ["Nd", "2a", 0, 0, 0], ["O", "4f", "1/3", "2/3", 0.57]]}}, "notes_on_the_results": {"notes": ["DFT reaches this structure both by itself and after a learned potential has taken the relaxation's first steps. No distortion of lower symmetry was looked for, except any that an order of spins or orbitals brings, so the crystal may be unstable against one.", "Through its 6 O, Nd shares edges with 6 Nd. That count leaves out Cs.", "Only estimates put some other structures of this formula higher, so one may still be lower. They rest partly on a stored DFT result in VASP's r²SCAN, shifted by a fit to the scale of our DFT code's r²SCAN, and partly on a structure that a learned potential relaxed, and DFT didn't. The nearest are in space groups R-3m and P2_1/c, and are estimated to lie about 5 and 115 meV per atom higher.", "The relaxed crystal is itself among the listed phases, one from the Materials Project, and the Materials Project or the COD lists a sample in its space group.", "No moments survive from a start with parallel spins.", "The band gap is indirect, from Γ to M. The least direct gap lies at M."]}, "run_times": {"relaxation_and_ground_state": ["Our DFT code, r²SCAN single point, 3 runs (8 atoms): from 7 s (300 k-points) to 12 s (72 k-points, spin-polarised) on 4 vCPUs, summing to 27 s.", "Our DFT code, r²SCAN relaxation, 2 runs (8 atoms): 10 s (72 k-points, 6 steps) and 10 s (54 k-points, 4 steps) on 4 vCPUs (AMD EPYC).", "Our DFT code, r²SCAN single point with band energies, 3 runs (8 atoms, 72 k-points): from 5 s (bands at 10 k-points) to 9 s (bands at 56 k-points) on 4 vCPUs (AMD EPYC), summing to 20 s.", "Together these used 4.5 vCPU-minutes."]}}